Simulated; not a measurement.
{"formula": "YSc2Al9", "space_group": "P4/mmm", "property": "Bader charges", "method": {"name": "r²SCAN, with Bader's analysis of the density", "program": "our DFT code", "known_error": "In our tests on over 100 crystals, our DFT code's and VASP's mean charges of an element differed by 0.01 e in the median, and by about 0.3 e at most, in perchlorates, where our DFT code's match a calculation with all the electrons."}, "notes": ["A Bader charge is not an oxidation state: in a salt it's usually smaller, and in an alloy it also counts how the atoms share the space.", "Our own script averages the atoms' charges, and gives any maximum of the density on a bond between two like atoms of a non-metal or metalloid to those atoms.", "Electrons between the atoms, as in an electride, count as an atom's unless the density has a maximum there."], "structure": {"cell": {"a": 4.143, "c": 12.409}, "sites": [["Y", "1a", 0, 0, 0], ["Sc", "2g", 0, 0, 0.3369], ["Al", "1c", 0.5, 0.5, 0], ["Al", "2e", 0, 0.5, 0.5], ["Al", "2h", 0.5, 0.5, 0.3361], ["Al", "4i", 0, 0.5, 0.1742]], "relaxed_in": "r²SCAN", "starting_structure": "a calculated one from the Alexandria database"}, "values": {"mean_charges_e": {"Y": 1.22, "Sc": 1.27, "Al": -0.42}, "mean_basin_volumes_Å3": {"Y": 15.4, "Sc": 11.6, "Al": 19.4}}, "ground_state": {"method": "r²SCAN", "program": "our DFT code", "energy_above_hull_meV_per_atom": 15, "magnetic_order": "none"}, "run_times": {"this_property": ["Our DFT code, r²SCAN single point with Bader charges (12 atoms, 432 k-points): 21 s on 4 vCPUs (AMD EPYC)."]}}